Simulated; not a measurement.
{"material": "amorphous Hf₇₀Al₂₃Ta₇ oxide", "nominal_atomic_percent": {"Al": 7.88, "Hf": 23.97, "O": 65.75, "Ta": 2.4}, "how_its_cells_were_made": "The learned potential PET-MAD-S 1.6 cooled 6 melts of about 98 atoms (starting temperature 4200 to 4400 K) at 93 to 97 K/ps, with its pressure corrected to DFT's, to 45% of their starting temperature, and then to 300 K in a few ps. VASP, in r²SCAN+rVV10 without spin, then relaxed each glass's atoms and volume at 0 K. Springs kept the hot anions from pairing. So fast a quench leaves more disorder than a real glass has, and the composition may really crystallise or unmix.", "cell": "Number 6 of 6. One cell's values scatter about the glass's.", "atoms_in_the_cell": {"Al": 8, "Hf": 24, "O": 65, "Ta": 2}, "structure": {"method": "A learned potential's quench, last relaxed in r²SCAN+rVV10 by our DFT code.", "cubic_cell_side_angstrom": 10.562, "positions_angstrom": {"Al": [[9.67, 1.46, 4.12], [0.98, 4.16, 5.46], [7.08, 2.89, 5.2], [3.95, 0.64, 1.34], [1.72, 1.51, 5.72], [2.8, 6.72, 4.94], [4.85, 8.45, 6.94], [7.9, 1.59, 2.2]], "Hf": [[1.2, 7.92, 1.83], [2.17, 9.53, 7.21], [7.51, 10.19, 5.75], [3.86, 8.08, 9.99], [2.24, 4.54, 0.08], [7.28, 7.51, 8.47], [5.18, 3.23, 0.76], [3.18, 5.9, 7.78], [8.37, 9.21, 0.51], [7.31, 2.6, 8.29], [2.82, 9.76, 4.11], [10.4, 8.73, 4.7], [6.0, 8.97, 2.56], [7.72, 4.73, 0.34], [5.52, 0.05, 9.3], [8.8, 5.59, 6.22], [5.57, 5.3, 5.66], [0.17, 7.56, 9.25], [0.25, 4.98, 2.69], [8.1, 6.52, 3.35], [3.53, 2.73, 7.91], [3.56, 3.15, 3.87], [10.56, 3.74, 8.67], [4.49, 6.12, 2.35]], "O": [[3.82, 9.43, 5.8], [7.16, 1.45, 6.29], [1.69, 4.06, 3.76], [9.76, 1.54, 2.32], [0.63, 9.7, 8.55], [3.37, 5.99, 9.91], [2.06, 7.61, 8.11], [1.93, 8.17, 0.0], [5.3, 1.75, 8.12], [4.2, 10.01, 2.66], [5.38, 3.28, 4.89], [8.89, 5.2, 1.97], [8.75, 3.71, 9.47], [5.99, 7.03, 3.49], [1.14, 10.37, 5.6], [7.35, 5.03, 4.55], [2.53, 3.11, 5.97], [6.28, 3.77, 9.62], [4.4, 2.1, 2.37], [6.0, 5.11, 1.45], [7.67, 6.49, 10.06], [9.22, 9.8, 6.81], [7.35, 10.52, 1.8], [8.76, 7.47, 5.06], [5.02, 7.24, 8.42], [0.66, 3.5, 1.26], [1.99, 5.6, 6.05], [0.22, 2.3, 5.13], [4.02, 9.47, 8.25], [1.0, 9.49, 3.11], [6.47, 9.16, 7.19], [3.58, 3.04, 10.01], [2.81, 1.24, 4.29], [6.53, 8.97, 10.06], [4.22, 6.95, 6.1], [9.33, 6.77, 7.81], [4.55, 4.46, 7.24], [4.74, 7.74, 1.22], [10.36, 7.16, 3.15], [2.12, 0.9, 1.35], [10.01, 5.04, 4.57], [6.33, 9.59, 4.34], [9.56, 1.91, 7.89], [8.0, 2.13, 3.92], [3.6, 4.35, 1.72], [2.44, 1.06, 7.38], [9.77, 0.28, 0.02], [7.27, 2.88, 1.3], [2.96, 7.57, 3.33], [0.43, 5.53, 9.72], [10.36, 4.35, 6.86], [4.0, 5.32, 4.23], [3.95, 10.0, 0.01], [1.62, 8.08, 5.45], [0.92, 2.22, 9.67], [5.4, 1.25, 0.31], [7.55, 3.87, 6.68], [9.17, 10.34, 4.37], [2.11, 4.22, 8.43], [8.87, 8.8, 9.12], [1.63, 5.95, 1.61], [10.1, 8.05, 0.6], [7.6, 0.65, 8.99], [6.91, 6.38, 6.8], [7.79, 8.03, 2.03]], "Ta": [[0.52, 1.58, 0.82], [9.51, 0.12, 8.45]]}}, "density": {"method": "The volume that VASP's r²SCAN+rVV10 gave after the learned potential's quench.", "known_error": "It was 4% from the measured density (root mean square) in 45 oxide glasses and dense films.", "g_per_cm3": 8.32}, "thermal_conductivity": {"method": "Calculated by the harmonic theory of Allen and Feldman, in r²SCAN+rVV10 without spin, by our plane-wave PAW DFT code. That relaxed the cell's atoms again at its volume, to 0.003 eV/Å, and found its force constants by perturbation theory, at 500 eV and Γ. They were interpolated to 4×4×4 wavevectors, with the long-ranged forces of the Born charges. A mode's diffusivity sums its couplings to the others by the heat flux, and we gave that sum's delta function a Gaussian's standard deviation of 1.2 meV, which is four spacings of the lower half of the modes. The modes have Bose–Einstein statistics, and the structure is frozen at every temperature. Anharmonicity, the long free paths of sound waves, any electrons' heat and a film's interfaces are left out.", "known_error": "It usually reads low, and it failed its check on films. For about 55 bulk oxide glasses at room temperature, it gave a median 0.8 of the measured value, and 0.65 to 1.1 for eight in ten. About a quarter of those were measured as diffusivities, which we multiplied by our own heat capacities. For 19 oxide and nitride films the median was 0.8 too, but that range was 0.5 to 1.6, and it predicted the changes between one laboratory's films no better than assuming none. In–Zn and In–Ga–Zn oxides read 0.45 to 0.75, and no oxide of Hf or Zr could be checked. Other temperatures are nearly unchecked, and the cold values can be much lower still, as Si₃N₄'s was at 100 K.", "at_300_k_w_per_m_k": 0.878, "along_x_y_and_z_at_300_k_w_per_m_k": [0.843, 0.922, 0.867], "by_temperature_w_per_m_k": {"100 K": 0.415, "150 K": 0.582, "200 K": 0.712, "250 K": 0.808, "300 K": 0.878, "400 K": 0.966, "500 K": 1.02, "600 K": 1.05}}, "dielectric_response": {"method": "Perturbation theory in r²SCAN+rVV10 by our DFT code, on a shifted 2×2×2 mesh, with the ions' part from the harmonic modes at Γ. One soft mode can dominate that part in a cell.", "known_error": "These weren't themselves checked against measurements. In 356 oxide cells both constants were a median 2% above those of a method in VASP, whose static constant erred by about 25% against measured oxides. That one was 1.6 to 1.8 times too high for five of nine films with much La or Zr, and only 0.4 to 0.6 of the four highest measured constants, those of Nb₂O₅, SrTa₂O₆, LaLuO₃ and a bismuth borate.", "electronic_dielectric_constant": 4.13, "static_dielectric_constant": 19.7, "mean_born_charges_e": {"Al": 3.02, "Hf": 4.99, "O": -2.39, "Ta": 5.68}}, "run_times": ["r²SCAN+rVV10 relaxation, perturbation theory with a field and Allen–Feldman sums in our DFT code (99 atoms): 655 s on 16 vCPUs (AMD EPYC)."]}